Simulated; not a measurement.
{"formula": "Sb2O5", "space_group": "Cmcm", "property": "effective masses", "method": {"name": "r²SCAN without spin–orbit coupling or phonons, as the bare bands' conductivity masses, averaged over each edge's carriers at 300 K", "program": "The DFT code and BoltzTraP2 26.3.1"}, "notes": ["A carrier's mass is the harmonic mean over directions.", "The distance to the next band is the least at one k-point, among the states within 0.1 eV of the edge.", "Values are capped at 50 mₑ. A heavier mass is only rough, and the interpolation's noise can make it far too light.", "Coordinates of k are in the reciprocal axes of the conventional cell.", "The remaining notes are on the crystal's structure and ground state.", "The gap in r²SCAN is typically 20 to 30% too narrow, by our tests."], "caution": "Some of these results are doubtful; see the notes after them.", "values": {"electron_mass_mₑ": 0.33, "electron_masses_by_direction_mₑ": {"along c": 0.29, "along a": 0.34, "along b": 0.38}, "electron_density_of_states_mass_mₑ": 0.33, "effective_density_of_conduction_states_at_300_K_per_cm3": 4.7e+18, "conduction_bottom_at": "Γ", "distance_to_the_next_conduction_band_eV": 2.01, "hole_mass_mₑ": 1.6, "hole_masses_by_direction_mₑ": {"along c": 0.55, "along a": 44, "along b": "over 50"}, "hole_density_of_states_mass_mₑ": 8.9, "effective_density_of_valence_states_at_300_K_per_cm3": 6.6e+20, "valence_top_at": "near k = (0.41, 0.99, 0)", "distance_to_the_next_valence_band_eV": 0.81}, "structure": {"cell": {"a": 3.934, "b": 10.079, "c": 9.686}, "sites": [["Sb", "8f", 0, 0.1349, 0.0648], ["O", "4c", 0, 0.2064, 0.25], ["O", "8f", 0, 0.0501, 0.6189], ["O", "8f", 0, 0.3164, 0.5367]], "relaxed_in": "r²SCAN", "starting_structure": "a calculated one from the Materials Project"}, "ground_state": {"method": "r²SCAN", "program": "dft", "energy_above_hull_meV_per_atom": 88, "magnetic_order": "none"}, "notes_on_the_results": {"notes": ["Holes, whose edge lies at a point near k = (0.41, 0.99, 0): 0.55 mₑ along c, 43.6 along a and 120 along b, with a harmonic mean of 1.63. Their density-of-states mass, with all bands and valleys, is 8.89 mₑ. At the edge's own wavevector, the next band lies 0.94 eV lower. Among the states within 0.1 eV of the edge, that vertical distance falls to about 0.81 eV.", "The gap of these bands, 1.13 eV, is well under HSE06's with spin–orbit coupling, 2.07, so a light band's mass is probably too light.", "The remaining notes are on the crystal's structure and ground state.", "The crystal lies 88 meV per atom above another structure of this formula, a measured one (COD 9011205) in space group C2/c."], "on_the_method": {"known_error": "These bands' gap is far from HSE06's, which our tests don't cover, and a light band's mass can then be off by a factor of two or more."}}, "run_times": {"this_property": ["r²SCAN single point with band energies, 3 runs (14 atoms, 48 k-points): from 6 s (bands at 1 k-point) to 14 s (bands at 66 k-points) on 4 vCPUs (AMD EPYC), summing to 33 s.", "r²SCAN single point with band energies, 4 runs (14 atoms, 48 k-points): from 10 s to 18 s (both of those: bands at 320 k-points) on 16 vCPUs (AMD EPYC), summing to 50 s.", "BoltzTraP2, band interpolation and Boltzmann transport (14 atoms, 2 bands, 614 irreducible k-points): 21 s on 4 vCPUs (AMD EPYC).", "Together these used 17 vCPU-minutes."]}}